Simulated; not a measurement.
{"formula": "Cs2CaHg2Se4", "space_group": "C2/m", "property": "band gap", "method": {"name": "HSE06, without phonons or spin–orbit coupling, but for the values that name the coupling", "program": "dft", "known_error": "In our tests on 150 semiconductors to which it gave 1 to 4 eV, HSE06 missed the measured gap by 0.3 eV on average, and was up to about 1 eV too narrow in ionic ones."}, "notes": ["The change that spin–orbit coupling makes to the gap is from HSE06 made self-consistent with it.", "In our tests on 16 gaps under 4 eV, HSE06 with the coupling was 0.2 eV narrower than measured on average, and it can be 1 eV narrower in an ionic crystal."], "structure": {"cell": {"a": 16.391, "b": 4.365, "c": 8.335, "beta": 107.85}, "sites": [["Cs", "4i", 0.1288, 0, 0.5584], ["Ca", "2a", 0, 0, 0], ["Hg", "4i", 0.3369, 0, 0.024], ["Se", "4i", 0.2021, 0, 0.1774], ["Se", "4i", 0.4895, 0, 0.2353]], "relaxed_in": "r²SCAN+rVV10", "starting_structure": "a calculated one from the Alexandria database"}, "values": {"band_gap_eV": 1.95, "gap_type": "direct", "valence_top_at": "Γ", "conduction_bottom_at": "Γ", "least_direct_gap_eV": 1.95, "band_gap_with_spin_orbit_eV": 1.81, "least_direct_gap_with_spin_orbit_eV": 1.81}, "ground_state": {"method": "r²SCAN+rVV10", "program": "dft", "energy_above_hull_meV_per_atom": 16, "band_gap_eV": 1.44, "band_gap_with_spin_orbit_eV": 1.31, "magnetic_order": "none"}, "run_times": {"this_property": ["HSE06 single point with band energies (9 atoms, 72 k-points, bands at 3 k-points): 42 s on 16 vCPUs (Intel Xeon).", "HSE06 single point (9 atoms, 16 k-points): 5 s on 16 vCPUs (AMD EPYC).", "HSE06+SOC single point (9 atoms, 16 k-points): 29 s on 16 vCPUs (AMD EPYC).", "Together these used 20 vCPU-minutes."]}}